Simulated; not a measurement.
{"formula": "SrVO2(SeO3)F", "space_group": "Pbca", "property": "point defect", "of": {"defect": "Si on V's site"}, "method": {"name": "r²SCAN supercell at one k-point, searched from several starting structures in PBEsol, corrected for its size, and set against HSE06's band edges", "program": "VASP 6.6.1, with our DFT code for the band edges and the permittivity, and pydefect 0.10.1 for the correction", "known_error": "Twenty-four acceptors' levels were 0.26 eV from measured ones on average, and mostly too deep; formation energies were 0.5 eV off for Schottky and Frenkel pairs, nearly all in halides, and a like calculation of neutral oxygen vacancies was 0.8 eV off."}, "notes": ["Charges from +3 to −1 were calculated, in a supercell of 144 atoms whose images lie 12.7 Å apart. There, at one mean-value k-point, away from Γ, VASP relaxed 23 defect structures with PBEsol, and then, with r²SCAN, the best at each charge that the defect held. A relaxation stops, often at its first step in the second functional, once it is predicted to gain under 4 meV more in the first or 8 meV in the second, and that gain is counted. One that runs out of steps may have up to 50 meV left. The size correction (after Kumagai and Oba) uses a static permittivity of 7.0 to 12.9 by axis.", "This Si has no valence electron left to give once the defect's charge is −1, so at +1 and +3 the further holes are on the host's atoms. Only the nearest neighbours are listed, so longer bonds may be left out.", "The remaining notes are on the crystal's structure and ground state.", "In our tests on thirteen oxides of pentavalent V, the gap in r²SCAN was from 13% narrower than the measured one to 30% wider, and more often wider."], "caution": "Some of these results are doubtful; see the notes after them.", "structure": {"cell": {"a": 8.033, "b": 12.888, "c": 9.806}, "sites": [["Sr", "8c", 0.136, 0.1792, 0.2341], ["V", "8c", 0.0862, 0.5962, 0.9511], ["Se", "8c", 0.1707, 0.5915, 0.5542], ["O", "8c", 0.0484, 0.0158, 0.373], ["O", "8c", 0.1284, 0.6122, 0.391], ["O", "8c", 0.1363, 0.1545, 0.5692], ["O", "8c", 0.1859, 0.6684, 0.8428], ["O", "8c", 0.2288, 0.0387, 0.0575], ["F", "8c", 0.0982, 0.7011, 0.1061]], "relaxed_in": "r²SCAN", "starting_structure": "a measured one from the Crystallography Open Database"}, "values": {"stable_charges": null, "transition_levels": null}, "ground_state": {"method": "r²SCAN", "program": "our DFT code", "energy_above_hull_meV_per_atom": 0, "magnetic_order": "none"}, "notes_on_the_results": {"notes": ["The band edges are HSE06's, by our DFT code, 4.5 eV apart. Aligned by the mean electrostatic potential, HSE06's valence-band top lies 0.66 eV below r²SCAN's, and its conduction-band bottom 0.56 eV above r²SCAN's, whose gap is 3.27 eV with the supercell's settings. Unless it is said below, a deep level stays put while those edges move, so its depth changes by that edge's shift.", "The defect's levels aren't settled, since at a charge of −1 a run didn't finish or didn't settle.", "The study goes on without counting those runs of the defect, so none of the numbers below is settled. As the Fermi level rises through the gap, the defect's charge goes from +3 to +2, then +1, then 0, then −1. (+3/+2) lies 0.37 eV above the valence-band top and 4.12 eV below the conduction-band bottom. (+2/+1) lies 0.73 eV above the valence-band top and 3.76 eV below the conduction-band bottom. (+1/0) lies 1.69 eV above the valence-band top and 2.80 eV below the conduction-band bottom. (0/−1) lies 2.02 eV above the valence-band top and 2.46 eV below the conduction-band bottom.", "At a charge of −1, it has 4 O at 1.59 to 1.87 Å and 1 F at 1.80 Å, where V had 4 O at 1.62 to 1.96 Å. At a charge of 0, with one unpaired electron and 74% of the atoms' spin on one O, it has 5 O at 1.65 to 1.87 Å and 1 F at 1.79 Å, where V had 4 O at 1.62 to 1.96 Å, and lies 0.3 Å off the site. At a charge of +1, it has 5 O at 1.65 to 1.89 Å and 1 F at 1.74 Å, where V had 4 O at 1.62 to 1.96 Å, and lies 0.3 Å off the site, and one O atom has moved 1.6 Å towards the defect's site. At a charge of +2, with one unpaired electron and 71% of the atoms' spin on one O, it has 1 F at 1.70 Å and 5 O at 1.73 to 1.85 Å, where V had 4 O at 1.62 to 1.96 Å, and one O atom has moved 1.7 Å towards the defect's site. At a charge of +3, it has 5 O at 1.65 to 1.90 Å and 1 F at 1.74 Å, where V had 4 O at 1.62 to 1.96 Å, and lies 0.3 Å off the site, and one O atom has moved 1.5 Å towards the defect's site, and two O have formed a bond of 1.44 Å.", "Formation energy, not settled: 2.63 eV with the Fermi level in mid-gap (0.06 eV at the valence-band top and 0.38 eV at the conduction-band bottom), under the conditions of growth that favour the defect most, with chemical potentials, counted from the elements at 0 K, of −6.86 eV for Si and −6.12 eV for V, in equilibrium with O₂ gas at 1000 K and 1 bar, solid SrF₂ from the Materials Project, solid SiO₂ from the Materials Project and solid SrSe₂O₅ from the Materials Project.", "At a charge of 0 the defect can capture an electron from the conduction-band bottom, which frees 2.46 eV. Its luminescence isn't settled, since its levels aren't, so these numbers are only for information. The atoms then move, by 5.0 amu^½ Å in mass-weighted distance, and give 1.59 eV to phonons, so the emission peaks at 0.88 eV. Of that relaxation, 0.30 eV is the correction for the cell's size, mostly for the ions' polarisation beyond it. The motion and its forces are only those within the cell. By the forces that set off that motion, the phonons' mean energy is 49 meV, and so the Huang–Rhys factor is 32. That makes the band 0.66 eV wide at half its height in the cold, and 0.76 eV at 300 K. The two states' parabolas cross 0.12 eV up, which is the classical barrier to capture without light. Any error in HSE06's gap passes into these energies.", "At a charge of −1 at least one starting structure didn't settle, or rearranged the whole cell, and is left out."]}, "run_times": {"this_property": ["Our DFT code, r²SCAN single point (72 atoms, 12 k-points): 19 s on 16 vCPUs (AMD EPYC).", "Our DFT code, HSE06 single point with band energies (72 atoms, 4 k-points, bands at 1 k-point): 4.0 min on 32 vCPUs (AMD EPYC).", "Our DFT code, r²SCAN single point with band energies (72 atoms, 24 k-points, bands at 4 k-points): 27 s on 16 vCPUs (AMD EPYC).", "Our DFT code, r²SCAN DFPT Γ-point phonons, permittivity and Born charges with their ground state (72 atoms, 12 k-points, further k-points of its own for the field's response): 7.2 min on 16 vCPUs (AMD EPYC).", "pydefect, finite-size charge corrections, 27 runs: 2 to 6 s each on 4 vCPUs, summing to 85 s.", "Its runs, timed or not, include those on the perfect crystal, and any on an element, but not those behind its hull of competing phases."]}}